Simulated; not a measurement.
{"formula": "C10H14S2", "space_group": "C2/c", "property": "refractive index and optical absorption", "method": {"name": "r²SCAN+rVV10 by independent particles, moved to HSE06's gap, without excitons, local fields, phonons or spin–orbit coupling", "program": "dft", "known_error": "In our tests on three crystals of molecules or rare-gas atoms the refractive index was 6 to 9% too high, partly because their relaxed cells are denser than the measured ones."}, "notes": ["Local fields, which are strong in a molecule or a molecular ion, would lower the index most along its bonds, and can halve the birefringence.", "The onsets rest on HSE06's gap, which is too narrow in such crystals, and leave out excitons, which lower a real edge and so take back much of that error, or reverse it. In our two tests, that gap lay 0.3 and 0.4 eV above the measured edge of absorption.", "The remaining notes are on the crystal's structure and ground state.", "In a crystal of molecules, the gap in r²SCAN+rVV10 was typically 35 to 45% narrower than by G₀W₀ in our tests."], "structure": {"cell": {"a": 14.656, "b": 7.828, "c": 9.251, "beta": 110.45}, "sites": [["C", "8f", 0.0343, 0.065, 0.2137], ["C", "8f", 0.0353, 0.3753, 0.2146], ["C", "8f", 0.069, 0.2194, 0.1795], ["C", "8f", 0.0769, 0.4629, 0.6771], ["C", "8f", 0.2475, 0.4644, 0.422], ["H", "8f", 0.0207, 0.3662, 0.6287], ["H", "8f", 0.0612, 0.0542, 0.6842], ["H", "8f", 0.1121, 0.4888, 0.5929], ["H", "8f", 0.1232, 0.2207, 0.1242], ["H", "8f", 0.191, 0.0141, -0.0173], ["H", "8f", 0.2112, 0.3658, 0.4653], ["H", "8f", 0.227, 0.0904, 0.6657], ["S", "8f", 0.1658, 0.3596, 0.845]], "relaxed_in": "r²SCAN+rVV10", "starting_structure": "a measured one from the Crystallography Open Database"}, "values": {"refractive_index_at_long_wavelengths": 1.77, "electronic_permittivity": 3.13, "refractive_index_at_589_nm": 1.81, "refractive_index_at_589_nm_by_polarisation": {"at 32° from c": 1.69, "at 12° from a": 1.82, "along b": 1.9}, "birefringence_at_long_wavelengths": 0.182, "birefringence_at_589_nm": 0.207, "abbe_number": 28, "onset_of_direct_absorption_at_1_per_μm_eV": 4.63, "onset_above_band_gap_eV": 0.45, "onset_of_direct_absorption_at_10_per_μm_eV": 5.02, "direct_absorption_at_589_nm_per_μm": 0, "efficiency_of_an_ideal_solar_cell_0.5_μm_thick_by_direct_absorption_percent": 0.0}, "ground_state": {"method": "r²SCAN+rVV10", "program": "dft", "energy_above_hull_meV_per_atom": 100, "magnetic_order": "none"}, "notes_on_the_results": {"notes": ["Every transition is moved up by 0.94 eV, which makes the least direct gap 4.18 eV, as in HSE06. That is also its band gap.", "The transition across r²SCAN+rVV10's least direct gap, at Γ, is weak: its Kane energy 2|p|²/m is 0.01 eV, as a mean over polarisations. The first transition at that point whose mean Kane energy is 1 eV or more lies 1.39 eV higher.", "Direct absorption that is under 1 per μm, but can still matter in a thick piece, begins at the least direct gap of 4.18 eV.", "Some polarisation reaches 1 per μm at 4.56 eV, and at 4.86 eV all of them do, a spread of 0.29 eV. The first polarisation lies perpendicular to the bc plane and the last nearly perpendicular to the ab plane, 61° apart.", "Up to 11 eV, the mean ε₂, smoothed by 0.1 eV, has peaks of 5.2 at 5.9 eV and 2.7 at 8.6 eV."]}, "run_times": {"this_property": ["HSE06 single point with band energies (52 atoms, 12 k-points, bands at 6 k-points): 33 s on 16 vCPUs (Intel Xeon).", "r²SCAN+rVV10 single point with independent-particle optics (52 atoms, 36 k-points, 189 bands, k·p interpolation between the k-points): 41 s on 16 vCPUs (Intel Xeon).", "r²SCAN+rVV10 single point with independent-particle optics (52 atoms, 36 k-points, 1 k-point for the optics, 72 empty bands): 22 s on 16 vCPUs (Intel Xeon).", "Together these used 26 vCPU-minutes."]}}